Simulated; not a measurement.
{"formula": "KYbSiS4", "space_group": "P2_1", "property": "relaxed structure and ground state", "method": {"name": "optB88-vdW", "program": "VASP 6.6.1", "in_general": "The crystal is relaxed with density functional theory in VASP, a plane-wave PAW code, using optB88-vdW, a nonlocal van der Waals functional, with spin. DFT starts from a learned potential's guess (PET-MAD or PET-OMat) where that lies near the starting structure, and from the starting structure too where the guess goes far. A few collinear magnetic orders are tried wherever a moment survives, and the relaxation keeps the starting symmetry unless such an order lowers it. All this is at 0 K, for perfectly ordered crystals, without zero-point energy, spin–orbit coupling or a Hubbard U. VASP gives the energies, forces and stresses, and our own optimiser moves the atoms and the cell, with the stress corrected for the finite cutoff.", "caveats": ["The ground state's runs didn't search the filling of the open d or f shell, so a state of lower energy, perhaps with a gap, may have been missed."]}, "notes": ["Yb's 4f electrons are in the valence. Functionals often place such levels poorly, and we haven't tested optB88-vdW on them."], "caution": "Some of these results are doubtful; see the notes after them.", "structure": {"cell": {"a": 6.437, "b": 6.549, "c": 8.488, "beta": 108.01}, "sites": [["K", "2a", 0.2308, 0, 0.4355], ["Yb", "2a", 0.2659, 0.9714, 0.9454], ["Si", "2a", 0.2824, 0.5182, 0.1798], ["S", "2a", 0.0761, 0.5721, 0.9328], ["S", "2a", 0.0878, 0.5198, 0.3399], ["S", "2a", 0.4727, 0.2517, 0.7739], ["S", "2a", 0.4786, 0.2485, 0.207]], "relaxed_in": "optB88-vdW", "starting_structure": "a measured one from the Crystallography Open Database", "before_relaxation": {"space_group": "P2_1", "cell": {"a": 6.316, "b": 6.557, "c": 8.571, "beta": 108.09}, "sites": [["K", "2a", 0.2301, 0, 0.4358], ["Yb", "2a", 0.2693, 0.9786, 0.9505], ["Si", "2a", 0.2821, 0.5157, 0.174], ["S", "2a", 0.0746, 0.5715, 0.931], ["S", "2a", 0.0833, 0.5148, 0.3298], ["S", "2a", 0.4751, 0.2507, 0.7815], ["S", "2a", 0.4825, 0.2515, 0.2002]]}}, "values": {"volume_Å3_per_atom": 24.31, "density_g_per_cm3": 3.6, "formation_energy_eV_per_atom": -1.364, "band_gap_eV": 0.0, "magnetic_order": "ferromagnetic", "net_spin_moment_μB_per_formula_unit": 0.96, "largest_atomic_spin_moment_μB": 0.55}, "measured": ["Measured at 298 K: a = 6.316 Å, b = 6.557 Å, c = 8.571 Å and β = 108.09° (Zeitschrift für Kristallographie - New Crystal Structures 220, 293, 2005; COD 8102900). The relaxed volume is 0.8% larger. In the measured cell, the relaxed fractional coordinates put every atom within 0.09 Å of its measured place."], "notes_on_the_results": {"notes": ["Relaxed KYbSiS₄: space group P2_1, 14 atoms in the primitive cell, 24.31 Å³ per atom, 3.60 g/cm³", "Neighbours: K has 8 S at 3.17 to 3.55 Å [1 more S at 4.21 Å]. Yb has 7 S at 2.78 to 2.91 Å. Si has 4 S (1 at 2.11 and 3 at 2.14 Å) [SiS₄ tetrahedron, angles 101 to 115°]. S1 has 1 Si at 2.14 Å, 2 Yb at 2.79 and 2.87 Å and 1 K at 3.17 Å. S2 has 1 Si at 2.11 Å, 1 Yb at 2.78 Å and 3 K (1 at 3.21, 1 at 3.31 and 1 at 3.55 Å). S3 and S4 have 1 Si at 2.14 Å, 2 Yb at 2.80 to 2.91 Å and 2 K at 3.26 to 3.45 Å. The shortest Yb–Si distance is 3.37 Å and K–Si 3.76 Å.", "DFT ends in this structure both from the starting structure and from a learned potential's guess.", "Formation energy: −1.364 eV per atom, from bcc K (space group Im-3m), fcc Yb (space group Fm-3m), Si (space group Fd-3m) and orthorhombic S₈ (space group Fddd).", "Magnetism: undecided, since the lowest states are too close to rank with confidence. One has opposed spins and no net moment, and the results here are for another, which is ferromagnetic, with a net moment of 0.96 μB per formula unit (μ₀M = 0.066 T). The moments within atomic spheres, whose radii are about 0.4 of each atom's shortest bond and so grow with it, are Yb 0.55, S1 0.06, S2 0.04, S3 0.06, S4 0.07 μB.", "This is the lowest state found from 11 collinear starts. On the structure relaxed from parallel spins, rougher runs with fewer k-points give the states these energies in meV per Yb, by the share of Yb–Yb pairs that are opposed: half at 4.35 Å, half at 5.03 Å, none at 6.44 Å and half at 7.98 Å, −0.3; parallel, 0; none at 4.35 Å, all at 5.03 Å, all at 6.44 Å and none at 7.98 Å, +0.6; none at 4.35 Å, none at 5.03 Å, none at 6.44 Å and all at 7.98 Å, +0.9; all at 4.35 Å, all at 5.03 Å, none at 6.44 Å and all at 7.98 Å, +2.0. The differences below zero are too small for those runs to tell, and weren't followed up. The list leaves out further states, from +0.9 up.", "Band gap (optB88-vdW): none, so it is a metal. The density of states at the Fermi level, averaged over about 0.1 eV, is 0.78 per eV per atom. Its spin polarisation is 78%, in favour of the minority spin. It is on the verge of being a half-metal, and isn't counted as one: the majority spin has a gap of 3.25 eV, with the Fermi level within 0.05 eV of its lower edge."]}, "run_times": {"this_calculation": ["VASP, optB88-vdW single point, 11 runs (14 atoms): from 1.7 min (18 k-points, spin-polarised, light settings) to 17 min (144 k-points, spin-polarised) on 16 vCPUs, summing to 69 min.", "VASP, optB88-vdW single point, 9 runs (28 atoms, spin-polarised): from 4.9 min (40 k-points, light settings) to 28 min (72 k-points) on 32 vCPUs, summing to 1.9 h.", "The learned potential PET-OMat, finite-difference Hessian to precondition DFT's relaxation, 4 runs: from 11 s to 18 s (both of those: 14 atoms) on 4 vCPUs, summing to 60 s.", "VASP, optB88-vdW relaxation, 3 runs (14 atoms, spin-polarised): from 18 min (24 k-points, 5 steps) to 2.4 h (60 k-points, 15 steps) on 16 vCPUs, summing to 3.1 h.", "VASP, optB88-vdW relaxation (28 atoms, 36 k-points, spin-polarised, 4 steps): 52 min on 32 vCPUs (AMD EPYC).", "VASP, optB88-vdW single point with band energies (14 atoms, 144 k-points, bands at 217 k-points, spin-polarised): 30 min on 16 vCPUs (Intel Xeon).", "Together these used 165 vCPU-hours."]}}